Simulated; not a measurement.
{"material": "amorphous Sn₅₂Si₂₆Zn₂₂ oxide", "family": "amorphous oxide semiconductors", "design": {"base": "Sn", "second": "Si", "second_percent": 26, "third": "Zn", "third_percent": 22, "fourth": null, "fourth_percent": 0}, "nominal_atomic_percent": {"O": 64.03, "Si": 9.35, "Sn": 18.71, "Zn": 7.91}, "method": "One cell of this glass, which learned potentials quenched from the melt and DFT then relaxed. One cell's values scatter about the glass's. Springs kept the hot anions from pairing. So fast a quench leaves more disorder than a real glass has, and the composition may really crystallise or unmix. VASP then calculated the cells in r²SCAN+rVV10 at one k-point, without spin. A cell counts as relaxed if no force is over 0.15 eV/Å. A learned potential proposes how the ions follow a strain or a field, and directions in which it slides are pinned. That can leave one cell's modulus a fifth too high. The moduli are Voigt's averages, an upper bound. Neighbours are counted within 1.32 times the cation's usual distance to its three nearest anions, and their means are over the cations. The mean bond length averages each kind of bond's median. The formation energy is from the elements' crystals and molecules, whose runs had their own cutoff and k-meshes, with no correction. The electrons' responses are plain r²SCAN's. ε∞ is from our DFT code, by perturbation theory on a 3×3×3 mesh, with the cells as VASP had relaxed them. The ions' part of κ is VASP's, with Born charges from a finite field at one k-point. The spectrum is VASP's, of independent electrons on a 3×3×3 mesh, with the empty bands raised by HSE06's shift. Tauc's line is fitted where α is 30,000 to 200,000 per cm, and no gap is given where it ends well below the cells' lowest transitions. The index is at 633 nm, from our DFT code's ε∞, with that spectrum's dispersion.", "check_against_measurements": {"summary": "Against measurements on dense films and bulk glasses of oxides and oxynitrides, this method's mean error, and its root-mean-square error in a change, were: density 1% low and 5% (45 cases); Young's modulus 18% low and 21% (29 cases); index 1% high and 3% (34 cases); dielectric constant κ 3% low and 37% (76 cases); Tauc gap 13% low and 23% (31 cases, and 1 with no value). Over amorphous materials of all sorts, they were 1% high and 2% for 50 bond lengths, and 1% high and 13% for 53 coordination numbers. No formation energy or thermal conductivity was compared. Those cases had ε∞ from VASP's finite field at one k-point, so the index and κ with our DFT code's ε∞ haven't been compared with measurements.", "properties": {"density": {"bar": "met", "least_change_taken_as_resolved": "12%"}, "Young's modulus": {"bar": "missed, with an error in a change of 21% (23% among films), against a bar of 11% and 64% for predicting no change", "least_change_taken_as_resolved": "26%"}, "refractive index": {"bar": "missed, with an error in a change of 4.1% among films, against a bar of 3.5% and 19% for predicting no change", "least_change_taken_as_resolved": "7%"}, "dielectric constant κ": {"bar": "missed, with an error in a change of 37% (45% among films), against a bar of 15% and 90% for predicting no change", "least_change_taken_as_resolved": "57%"}, "mean bond length": {"bar": "missed, with an error in a change of 2.7% among films, against a bar of 2% and 22% for predicting no change", "least_change_taken_as_resolved": "4%"}, "mean coordination number": {"bar": "missed, with an error in a change of 13% (15% among films), against a bar of 10% and 69% for predicting no change", "least_change_taken_as_resolved": "17%"}}}, "atoms_in_the_cell": {"O": 64, "Si": 9, "Sn": 19, "Zn": 8}, "density_g_per_cm3": 5.067, "youngs_modulus_gpa": 92.184, "mean_coordination": 4.917, "mean_bond_length_angstrom": 1.965, "formation_energy_ev_per_atom": -1.999, "static_dielectric_constant": 9.983, "refractive_index": 1.895, "bulk_modulus_gpa": 74.657, "shear_modulus_gpa": 35.614, "electronic_dielectric_constant": 3.467, "hse06_gap_between_levels_at_gamma_ev": 2.836, "failures": [], "structure_from_the_learned_potential": {"cubic_cell_side_angstrom": 11.025, "positions_angstrom": {"O": [[5.059, 0.846, 2.215], [9.97, 2.005, 1.876], [4.051, 1.762, 8.262], [10.338, 0.628, 8.391], [7.364, 6.191, 4.604], [6.971, 2.448, 1.357], [5.867, 10.437, 8.321], [3.229, 9.487, 3.27], [6.018, 2.667, 9.773], [3.051, 3.466, 5.863], [1.519, 8.289, 6.837], [3.517, 3.064, 10.95], [7.878, 4.98, 9.512], [9.385, 0.014, 10.737], [6.009, 3.754, 5.28], [4.281, 7.723, 1.401], [2.1, 10.615, 7.937], [5.777, 4.876, 0.197], [10.926, 4.702, 9.952], [10.336, 0.181, 3.647], [8.756, 9.063, 1.338], [1.687, 6.769, 9.476], [3.42, 0.615, 10.638], [5.588, 9.071, 3.359], [6.497, 1.669, 7.059], [3.167, 6.101, 7.34], [1.353, 5.574, 3.012], [10.592, 9.893, 6.255], [0.324, 9.777, 1.74], [2.658, 4.078, 8.933], [2.116, 0.931, 2.612], [10.268, 1.562, 5.823], [5.283, 4.37, 7.701], [8.212, 1.669, 4.465], [3.245, 3.401, 2.818], [0.923, 3.148, 3.93], [9.202, 2.56, 10.152], [7.036, 6.897, 1.881], [6.487, 8.232, 10.142], [0.8, 8.487, 4.329], [10.144, 7.242, 5.864], [4.323, 6.325, 9.739], [8.229, 10.691, 7.117], [0.517, 1.771, 10.473], [8.182, 4.483, 6.812], [7.65, 0.073, 2.344], [10.819, 4.312, 7.123], [9.532, 4.368, 3.985], [3.587, 8.43, 8.468], [10.138, 6.804, 8.834], [11.018, 6.793, 0.454], [4.308, 1.302, 5.014], [4.036, 6.994, 4.008], [1.398, 5.699, 5.63], [6.676, 7.288, 6.968], [1.733, 0.257, 5.158], [6.277, 10.446, 5.608], [6.438, 0.119, 0.051], [3.794, 9.354, 6.088], [1.437, 2.243, 7.688], [8.801, 4.514, 1.187], [8.474, 9.198, 4.441], [1.253, 3.642, 1.272], [9.741, 6.869, 3.097]], "Si": [[2.741, 9.301, 7.295], [3.103, 6.864, 8.761], [6.686, 0.047, 7.019], [10.109, 1.165, 9.83], [1.736, 4.043, 2.757], [4.251, 8.158, 2.956], [6.545, 0.921, 1.54], [0.182, 6.384, 9.993], [0.216, 8.465, 5.85]], "Sn": [[2.326, 2.059, 9.467], [7.443, 3.634, 10.877], [1.304, 10.274, 3.427], [5.721, 6.874, 0.352], [10.091, 2.356, 3.916], [1.76, 4.329, 7.109], [9.44, 4.985, 8.318], [10.515, 3.488, 0.512], [10.934, 5.895, 4.385], [4.768, 2.678, 6.495], [4.606, 4.24, 9.619], [3.453, 1.819, 1.503], [9.638, 10.929, 1.723], [6.475, 5.407, 6.312], [8.225, 5.609, 2.854], [5.195, 0.818, 9.64], [0.648, 0.586, 6.895], [4.601, 10.434, 4.59], [9.003, 10.913, 5.274]], "Zn": [[7.757, 2.831, 5.892], [7.737, 9.557, 10.794], [10.449, 8.022, 1.668], [5.801, 8.355, 8.319], [2.525, 2.01, 4.496], [7.451, 8.897, 2.818], [8.138, 7.748, 5.605], [2.965, 6.764, 5.463]]}}, "structure_relaxed_by_dft": {"cubic_cell_side_angstrom": 10.994, "positions_angstrom": {"O": [[5.04, 0.816, 2.251], [9.958, 1.992, 1.858], [4.038, 1.748, 8.242], [10.303, 0.615, 8.362], [7.318, 6.189, 4.579], [6.917, 2.447, 1.373], [5.839, 10.416, 8.289], [3.219, 9.439, 3.27], [6.009, 2.649, 9.742], [3.033, 3.46, 5.85], [1.535, 8.281, 6.804], [3.524, 3.05, 10.927], [7.852, 4.972, 9.495], [9.351, 0.002, 10.703], [5.973, 3.751, 5.242], [4.261, 7.675, 1.394], [2.095, 10.604, 7.928], [5.766, 4.856, 0.203], [10.893, 4.677, 9.897], [10.312, 0.167, 3.637], [8.748, 9.021, 1.332], [1.685, 6.753, 9.438], [3.402, 0.595, 10.622], [5.583, 9.043, 3.329], [6.487, 1.682, 7.04], [3.181, 6.09, 7.318], [1.36, 5.583, 3.012], [10.554, 9.866, 6.234], [0.342, 9.742, 1.719], [2.643, 4.062, 8.916], [2.104, 0.923, 2.607], [10.232, 1.573, 5.802], [5.268, 4.356, 7.68], [8.178, 1.668, 4.436], [3.251, 3.397, 2.819], [0.916, 3.158, 3.92], [9.161, 2.541, 10.126], [7.024, 6.877, 1.863], [6.476, 8.216, 10.109], [0.781, 8.443, 4.312], [10.109, 7.207, 5.871], [4.319, 6.312, 9.714], [8.209, 10.661, 7.111], [0.514, 1.765, 10.442], [8.133, 4.516, 6.774], [7.643, 0.066, 2.354], [10.767, 4.31, 7.087], [9.494, 4.348, 3.988], [3.591, 8.425, 8.444], [10.11, 6.805, 8.814], [0.014, 6.734, 0.471], [4.289, 1.302, 4.999], [4.053, 6.958, 4.015], [1.393, 5.696, 5.627], [6.646, 7.281, 6.951], [1.722, 0.243, 5.147], [6.282, 10.44, 5.571], [6.419, 0.114, 0.07], [3.816, 9.361, 6.074], [1.412, 2.244, 7.668], [8.781, 4.487, 1.194], [8.462, 9.156, 4.428], [1.255, 3.644, 1.269], [9.708, 6.836, 3.084]], "Si": [[2.751, 9.3, 7.271], [3.106, 6.86, 8.737], [6.67, 0.062, 6.998], [10.072, 1.158, 9.798], [1.748, 4.052, 2.752], [4.246, 8.118, 2.948], [6.526, 0.908, 1.565], [0.189, 6.357, 9.965], [0.208, 8.434, 5.842]], "Sn": [[2.32, 2.036, 9.434], [7.424, 3.614, 10.853], [1.302, 10.229, 3.417], [5.707, 6.853, 0.34], [10.06, 2.346, 3.895], [1.743, 4.321, 7.097], [9.392, 5.006, 8.276], [10.493, 3.481, 0.498], [10.899, 5.876, 4.381], [4.751, 2.671, 6.472], [4.596, 4.226, 9.592], [3.45, 1.812, 1.514], [9.617, 10.883, 1.716], [6.408, 5.411, 6.273], [8.188, 5.58, 2.852], [5.18, 0.81, 9.629], [0.635, 0.586, 6.87], [4.609, 10.418, 4.544], [8.956, 10.88, 5.254]], "Zn": [[7.739, 2.853, 5.854], [7.735, 9.529, 10.756], [10.438, 7.985, 1.661], [5.779, 8.355, 8.289], [2.502, 2.002, 4.491], [7.445, 8.825, 2.808], [8.105, 7.728, 5.613], [2.961, 6.763, 5.458]]}}, "run_times": ["melt and quench on the learned potential PET-MAD-S 1.6, 6 runs (100 to 103 atoms): 7,592 to 16,933 s each on 4 vCPUs (AMD EPYC, Intel Xeon).", "r²SCAN response to a field in our DFT code, 4 runs (100 to 103 atoms): 28 to 30 s each on one H100."]}